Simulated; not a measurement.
{"formula": "CoV2O6", "space_group": "C2/m", "property": "infrared spectrum", "method": {"name": "PBEsol+U (U = 3.32 eV on Co and 2.4 eV on V), from the harmonic vibrations at Γ and the Born charges", "program": "dft", "known_error": "In our tests of r²SCAN on 200 measured infrared and Raman lines of 41 crystals, half of the frequencies were within 1.6% and nine in ten within 7%, soft ones worst, but no intensity was compared with a measurement; none of those tests was in PBEsol+U."}, "notes": ["By symmetry, the optical modes are 8Ag + 4Bg, seen in Raman spectra alone; and 4Au + 8Bu, seen in infrared spectra alone.", "The lines are at their harmonic, transverse frequencies. Stability away from Γ wasn't calculated. Only some are described one by one, mostly the strongest. Intensities are areas, averaged over directions and for a mole of the formula as it's written. A relative one has the largest as 100, and is null where symmetry forbids the line. Brackets give the direction of the field that is absorbed. Only the main shares of the kinetic energy are given. A line with no motion named may still stretch bonds.", "The remaining notes are on the crystal's structure and ground state.", "In our tests on oxides, the gap in r²SCAN with a U missed measured ones by 0.5 eV on average, and was about as often too wide as too narrow.", "r²SCAN+U can choose the wrong magnetic order, or give one to a crystal that really has none."], "caution": "Some of these results are doubtful; see the notes after them.", "structure": {"cell": {"a": 9.269, "b": 3.464, "c": 6.7, "beta": 110.84}, "sites": [["Co", "2a", 0, 0, 0], ["V", "4i", 0.1973, 0, 0.6609], ["O", "4i", 0.0408, 0, 0.7285], ["O", "4i", 0.3066, 0, 0.4343], ["O", "4i", 0.35, 0, 0.888]], "relaxed_in": "r²SCAN+U (U = 2.3 eV on Co and 1 eV on V)", "starting_structure": "a calculated one from the Materials Project"}, "values": {"infrared_active_lines": 12, "strongest_line_cm-1": 537, "its_intensity_km_per_mol": 4755, "total_intensity_km_per_mol": 11629, "highest_polar_longitudinal_frequency_cm-1": 941, "lines": [{"frequency_cm-1": 138, "symmetry": "Au (∥ b)", "relative_intensity": 0, "raman_active": false, "kinetic_energy": "Co 72%, V 22%"}, {"frequency_cm-1": 157, "symmetry": "Bu (⊥ b)", "relative_intensity": 9, "raman_active": false, "kinetic_energy": "Co 70%, O 25%"}, {"frequency_cm-1": 298, "symmetry": "Au (∥ b)", "relative_intensity": 11, "raman_active": false, "kinetic_energy": "O 83%"}, {"frequency_cm-1": 307, "symmetry": "Au (∥ b)", "relative_intensity": 7, "raman_active": false, "kinetic_energy": "O 90%"}, {"frequency_cm-1": 377, "symmetry": "Bu (⊥ b)", "relative_intensity": 5, "raman_active": false, "kinetic_energy": "O 86%"}, {"frequency_cm-1": 518, "symmetry": "Bu (⊥ b)", "relative_intensity": 13, "raman_active": false, "kinetic_energy": "O 70%, V 28%"}, {"frequency_cm-1": 537, "symmetry": "Au (∥ b)", "relative_intensity": 100, "raman_active": false, "kinetic_energy": "O 84%, V 16%", "motion": "stretches V–O"}, {"frequency_cm-1": 785, "symmetry": "Bu (⊥ b)", "relative_intensity": 64, "raman_active": false, "kinetic_energy": "O 73%, V 27%", "motion": "stretches V–O"}, {"frequency_cm-1": 845, "symmetry": "Bu (⊥ b)", "relative_intensity": 27, "raman_active": false, "kinetic_energy": "O 86%", "motion": "stretches V–O"}, {"frequency_cm-1": 898, "symmetry": "Ag", "relative_intensity": null, "raman_active": true, "kinetic_energy": "O 83%, V 17%", "motion": "stretches V–O"}], "all_absorbing_lines_cm-1": [138, 157, 195, 279, 298, 307, 350, 377, 518, 537, 785, 845], "their_relative_intensities": [0, 9, 4, 2, 11, 7, 3, 5, 13, 100, 64, 27]}, "ground_state": {"method": "r²SCAN+U", "program": "dft", "energy_above_hull_meV_per_atom": 0, "magnetic_order": "antiferromagnetic", "kind_of_order_is_decided_in_this_method": false}, "notes_on_the_results": {"notes": ["Perturbation theory here doesn't take r²SCAN+U with spin, so the crystal was relaxed again in PBEsol+U, with a U of 3.32 eV on Co and 2.4 eV on V. These results are for that crystal, and the structure that is given is the one from which it began. The new cell is 2.3% smaller, and its gap on the k-mesh is 2.10 eV.", "The Born charges, as means over directions and each element's atoms, are 2.60 for Co, 5.25 for V and −2.18 for O.", "The remaining notes are on the crystal's structure and ground state.", "The magnetic order is undecided, since the lowest states are too close to rank with confidence.", "The gap depends on the order: in r²SCAN+U and on the same k-points, another state, with a net moment of 3.0 μB per formula unit, has a gap that is 0.09 eV narrower."]}, "run_times": {"this_property": ["PBEsol+U single point, 4 runs (18 atoms, spin-polarised): from 8 s (36 k-points, light settings) to 59 s (54 k-points) on 4 vCPUs, summing to 1.9 min.", "PBEsol+U single point (18 atoms, 225 k-points, spin-polarised): 32 s on 16 vCPUs (Intel Xeon).", "PBEsol+U search for the lowest filling of the orbitals, 2 runs (18 atoms, 15 k-points, spin-polarised, light settings): 7 to 35 s each on 4 vCPUs (AMD EPYC).", "PBEsol+U relaxation (18 atoms, 54 k-points, spin-polarised, 12 steps): 92 s on 16 vCPUs (AMD EPYC).", "PBEsol+U single point with band energies, 2 runs (18 atoms, 225 k-points, spin-polarised): 16 s (bands at 104 k-points) and 22 s (bands at 54 k-points) on 16 vCPUs (AMD EPYC).", "PBEsol+U DFPT Γ-point phonons, permittivity and Born charges with their ground state (18 atoms, 96 k-points, 192-point k-mesh for the field's response in a reduced basis, spin-polarised): 26 min on 16 vCPUs (AMD EPYC).", "Together these used 7.8 vCPU-hours."]}}